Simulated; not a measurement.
{"formula": "La2ZnMoO6", "space_group": "P-1", "property": "a calculation that gave no result", "of": {"calculation": "magnetocrystalline anisotropy", "settings": {"functional": "r2SCAN", "self-consistent": false}}, "method": {"name": "magnetocrystalline anisotropy, for the crystal as relaxed in r²SCAN+U (U = 2.7 eV on Mo)", "program": "dft"}, "notes": ["The remaining notes are on the crystal's structure and ground state.", "The gap in r²SCAN+U may be too narrow, but a U on Mo or W can also open a gap in a crystal that is really a metal.", "r²SCAN+U can choose the wrong magnetic order, or give one to a crystal that really has none."], "structure": {"cell": {"a": 5.607, "b": 5.625, "c": 5.632, "alpha": 61.05, "beta": 61.48, "gamma": 60.42}, "sites": [["La", "2i", 0.2479, 0.2626, 0.2338], ["Zn", "1a", 0, 0, 0], ["Mo", "1h", 0.5, 0.5, 0.5], ["O", "2i", 0.1852, 0.3127, 0.8015], ["O", "2i", 0.2531, 0.8403, 0.6439], ["O", "2i", 0.3212, 0.6967, 0.1882]], "relaxed_in": "r²SCAN+U (U = 2.7 eV on Mo)", "starting_structure": "a calculated one from the Alexandria database"}, "ground_state": {"method": "r²SCAN+U", "program": "dft", "energy_above_hull_meV_per_atom": 27, "magnetic_order": "antiferromagnetic"}, "notes_on_the_results": {"notes": ["The anisotropy is not settled, since second variation couldn't be solved, and self-consistent runs alone aren't made for an order of so low a symmetry. The finest k-mesh has 75 points, with a smearing of 0.05 eV."]}, "run_times": {"this_calculation": ["r²SCAN single point with force-theorem magnetic anisotropy, stopped by an error (20 atoms, 32 k-points, spin-polarised): 36 s on 16 vCPUs (AMD EPYC).", "r²SCAN single point, 2 runs (20 atoms, spin-polarised): 22 s (32 k-points) and 37 s (75 k-points) on 16 vCPUs (AMD EPYC).", "pymatgen, Ewald sums of magnetic dipoles: 1 s on 4 vCPUs (AMD EPYC).", "Together these used 25 vCPU-minutes."]}}